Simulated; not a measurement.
{"formula": "Y2TaPd9", "space_group": "P4/mmm", "property": "relaxed structure and formation energy", "method": {"name": "r²SCAN", "program": "dft", "known_error": "On alloys and other crystals with few anions or none in our tests, it missed measured formation enthalpies by 0.05 eV per atom and volumes by 1.5% on average. Its competing phases and elements may have used any of our builds. Put on one zero, their energies agreed within 0.13 meV per atom in nine of ten, but about one magnetic run in fifty ended in another state."}, "notes": ["A learned potential took the relaxation's first steps, and DFT finished it. No distortion of lower symmetry was looked for, except any that an order of spins or orbitals brings, so the crystal may be unstable against one.", "The values with spin–orbit coupling rest on a further run, with no atom moved. All the others leave it out.", "The hull is built from a list of measured and predicted phases of these elements, in the same method. Most of those were relaxed by a learned potential and then loosely by DFT, which in a few left the potential's cell as it was.", "In our tests the cohesive energies of 22 transition metals missed by 0.4 eV per atom on average, and a compound carries its elements' errors in proportion.", "The states at the Fermi level are averaged over about 0.1 eV.", "A label such as Pd1 counts that element's sites, in the structure's order.", "The formation energy is relative to hcp Y (ferromagnetic in r²SCAN, unlike the real metal; the moments lower that metal by about 40 meV per Y atom), bcc Ta and fcc Pd (ferromagnetic in r²SCAN, unlike the real metal; the moments lower that metal by about 10 meV per Pd atom).", "Our list of phases has no other structure of this formula, so none was compared."], "structure": {"cell": {"a": 4.032, "c": 12.148}, "sites": [["Y", "2g", 0, 0, 0.3331], ["Ta", "1a", 0, 0, 0], ["Pd", "1c", 0.5, 0.5, 0], ["Pd", "2e", 0, 0.5, 0.5], ["Pd", "2h", 0.5, 0.5, 0.3254], ["Pd", "4i", 0, 0.5, 0.1523]], "relaxed_in": "r²SCAN", "before_relaxation": {"source": "a calculated one from the Alexandria database", "space_group": "P4/mmm", "cell": {"a": 4.07, "c": 12.254}, "sites": [["Y", "2g", 0, 0, 0.3333], ["Ta", "1a", 0, 0, 0], ["Pd", "1c", 0.5, 0.5, 0], ["Pd", "2e", 0, 0.5, 0.5], ["Pd", "2h", 0.5, 0.5, 0.3259], ["Pd", "4i", 0, 0.5, 0.1525]]}}, "values": {"formation_energy_eV_per_atom": -0.765, "energy_above_hull_meV_per_atom": 0, "cohesive_energy_eV_per_atom": 5.19, "band_gap_eV": 0.0, "states_at_fermi_level_per_eV_per_atom": 0.13, "unenhanced_sommerfeld_coefficient_mJ_per_K2_per_mol_of_atoms": 0.31, "density_g_per_cm3": 11.07, "volume_Å3_per_atom": 16.46, "magnetic_order": "none", "formation_energy_with_spin_orbit_eV_per_atom": -0.762, "band_gap_with_spin_orbit_eV": 0.0, "states_at_fermi_level_with_spin_orbit_per_eV_per_atom": 0.13, "dimensions_of_bonding": 3, "is_polar": false, "nearest_neighbours_Å": {"Pd–Pd": 2.74, "Ta–Pd": 2.74, "Y–Pd": 2.85}, "neighbours": {"Y": "12 Pd (4 at 2.85, 4 at 2.86 and 4 at 2.98 Å) [cuboctahedron]", "Ta": "12 Pd (8 at 2.74 and 4 at 2.85 Å) [cuboctahedron]", "Pd1": "8 Pd at 2.74 Å and 4 Ta at 2.85 Å [cuboctahedron]", "Pd2": "8 Pd (4 at 2.85 and 4 at 2.93 Å) and 4 Y at 2.86 Å [cuboctahedron]", "Pd3": "4 Y at 2.85 Å and 8 Pd (4 at 2.91 and 4 at 2.93 Å) [cuboctahedron]", "Pd4": "2 Ta at 2.74 Å, 8 Pd (2 at 2.74, 4 at 2.85 and 2 at 2.91 Å) and 2 Y at 2.98 Å [cuboctahedron]"}, "lowest_mixture_of_other_formulas": [{"formula": "Y3TaPd12", "space_group": "P4/mmm", "share_of_atoms": 0.889, "formation_energy_eV_per_atom": -0.794, "structure_is_from": "Alexandria"}, {"formula": "TaPd3", "space_group": "I4/mmm", "share_of_atoms": 0.111, "formation_energy_eV_per_atom": -0.481, "structure_is_from": "the Materials Project"}], "energy_above_that_mixture_meV_per_atom": -6}, "notes_on_the_results": {"notes": ["The relaxed crystal is itself among the listed phases, one from Alexandria.", "No lower state came from starting with parallel or opposed spins."]}, "run_times": {"relaxation_and_ground_state": ["The learned potential PET-MAD, first guess at the structure, which DFT may not use (12 atoms): 12 s on 4 vCPUs (AMD EPYC).", "r²SCAN single point, 6 runs (12 atoms): from 10 s (144 k-points, light settings) to 23 s (432 k-points) on 4 vCPUs (AMD EPYC), summing to 97 s.", "r²SCAN single point, 3 runs (24 atoms, 72 k-points, spin-polarised, light settings): 12 to 16 s each on 16 vCPUs (AMD EPYC), summing to 42 s.", "r²SCAN relaxation, 2 runs (12 atoms): 6 s (243 k-points, 5 steps) and 15 s (432 k-points, 4 steps) on 16 vCPUs (AMD EPYC).", "r²SCAN single point with band energies (12 atoms, 256 k-points, bands at 115 k-points): 13 s on 16 vCPUs (AMD EPYC).", "r²SCAN single point with density of states (12 atoms, 147 k-points, 1,176-point k-mesh for the density of states): 13 s on 16 vCPUs (AMD EPYC).", "r²SCAN+SOC single point with density of states (12 atoms, 147 k-points, 1,176-point k-mesh for the density of states): 33 s on 16 vCPUs (AMD EPYC).", "Together these used 40 vCPU-minutes."]}}